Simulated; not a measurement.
{"formula": "La2NiRh4P3", "space_group": "P-4m2", "property": "magnetocrystalline anisotropy and orbital moments", "method": {"name": "r²SCAN with spin–orbit coupling, in the projected form, by second variation, summed by tetrahedra", "program": "dft", "known_error": "On 20 ferromagnetic metals in our tests, given their measured structures and orders, it had the measured easy direction for 16 and the anisotropy constant within a factor of two for 10, but another order can reverse its sign. r²SCAN has no unique form for spins that can tilt. On 60 random magnets with small cells, in the DFT code but with smearing, older PAW data and coarser k-meshes, the spin–orbit part in its multicollinear form, which we trust less, differed from the projected form's by a median of 21%, and had the other sign for 6. In the projected form, second variation came within 10% of self-consistent runs for 56 of the 58 of those that had both."}, "notes": ["The anisotropy is for 0 K, and includes the dipolar energy. We haven't tested the orbital moments against measurements.", "An element's sites are numbered as they come in the structure.", "The remaining notes are on the crystal's structure and ground state.", "r²SCAN can give a metal moments that are too large, or that the real one lacks, and can choose the wrong order."], "caution": "The crystal's structure or ground state is in some doubt; see the notes after the results.", "values": {"anisotropy_constant_MJ_per_m3": -0.081, "anisotropy_energy_meV_per_magnetic_atom": -0.086, "easy_plane_at_right_angles_to": "c", "direction_is_clear_of_the_k_point_error": false, "orbital_moments_μB": {"spins along c": {"Ni": 0.049, "Rh1": 0.007, "Rh2": 0.007, "Rh3": 0.01}, "spins along a": {"Ni": 0.072, "Rh1": 0.0, "Rh2": 0.001, "Rh3": 0.006}}}, "structure": {"cell": {"a": 4.15, "c": 9.771}, "sites": [["La", "2g", 0, 0.5, 0.2415], ["Ni", "1a", 0, 0, 0], ["Rh", "1c", 0.5, 0.5, 0.5], ["Rh", "1d", 0, 0, 0.5], ["Rh", "2g", 0, 0.5, 0.8756], ["P", "1b", 0.5, 0.5, 0], ["P", "2g", 0, 0.5, 0.6353]], "relaxed_in": "r²SCAN", "starting_structure": "a calculated one from the Alexandria database"}, "ground_state": {"method": "r²SCAN", "program": "dft", "energy_above_hull_meV_per_atom": 66, "magnetic_order": "ferromagnetic", "kind_of_order_is_decided_in_this_method": false}, "notes_on_the_results": {"notes": ["Spin–orbit coupling is added to the collinear state by second variation. In r²SCAN the spin moments within atomic spheres are Ni 0.62, Rh1 −0.09, Rh2 −0.09, Rh3 0.15 μB.", "The spins come out lying in the plane at right angles to c. Along c they cost 0.086 meV per magnetic atom more, so K = −0.081 MJ/m³, to within about 0.053 from the k-points and how they are summed. K is too near its error, so which direction is easier isn't settled.", "In meV per magnetic atom, the energy along a less that along c is made of −0.195 from spin–orbit coupling in second variation with smearing, +0.112 from removing the smearing and −0.003 from the dipolar fields between the atoms (without a sample's shape). Half the change in each element's spin–orbit energy is La −0.009, Ni −0.296, Rh +0.109, P +0.001. That splits what two elements cause together equally between them, and would add up to the first part if second order were exact. The shares leave out what removing the smearing adds, so they are at best a rough guide to which element causes the anisotropy.", "Orbital moments are means over a site's atoms, projected on orthogonalised (Löwdin) atomic orbitals, in second variation, and positive where parallel to the atom's spin.", "The dipolar part is summed over the spin density of the run without spin–orbit coupling. It leaves out each atom's field on itself, taking an atom to be all the points that lie nearest to it.", "In its projected form, r²SCAN sees the spin density only along the direction that is being tested, so a tilt of the spins away from that direction has no exchange field.", "The finest k-mesh has 8,748 points. The directions' energies are summed on it by tetrahedra, which have no smearing but converge more slowly with the k-mesh. The density, the spin and orbital moments and the elements' shares have a Gaussian smearing of 0.1 eV. The PAW data and the cutoff, of 528 eV, are the defaults of the DFT code.", "The remaining notes are on the crystal's structure and ground state.", "The magnetic order is undecided, since the lowest states are too close to rank with confidence."]}, "run_times": {"this_property": ["r²SCAN single point (10 atoms, 324 k-points, spin-polarised): 63 s on 4 vCPUs (Intel Xeon).", "NumPy and SciPy, dipolar sum over the spin density: 8 s on 4 vCPUs (Intel Xeon).", "r²SCAN single point with force-theorem magnetic anisotropy, continued from the converged state, 2 runs (10 atoms, 324 k-points, spin-polarised): 8.0 min (2,592-point k-mesh for the non-self-consistent bands) and 16 min (8,748-point k-mesh for the non-self-consistent bands) on 4 vCPUs (Intel Xeon).", "Together these used 1.7 vCPU-hours."]}}